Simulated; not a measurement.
{"formula": "Ta4W3Rh", "space_group": "Pmmm", "property": "orbital make-up of the electronic states", "method": {"name": "r²SCAN, with Löwdin's projections of the states", "program": "our DFT code", "known_error": "In our tests on 61 crystals, our DFT code and VASP agreed within 0.05 eV on a centre and 1 point on a share nine times in ten, but another choice of orbitals often changes a share by 10 to 60% of itself, and typically moves a centre by 0.1 eV, or by 0.3 for an early metal's d and 0.7 for a metal's p."}, "notes": ["Our DFT code projects the states on free atoms' orbitals, made orthogonal by Löwdin's method, and our own script averages over energy, so counts and shares are approximate.", "A shell's centre is the mean energy of the middle 80% of its filled states, over all its element's atoms, and its marks are the means around their 10% and 90% points. Its count includes its share of the bonds, so a formally empty shell has one too.", "Energies are from the Fermi level, and states are counted down to −12 eV, or −17 for Ta 5d and W 5d. A shell may have gaps between its marks, so its centre is a mean and needn't be a level. Weight in a distant band can pull a mark far out, and the centre too.", "Densities of states are of both spins, and are converged to about 5%, except beside narrow peaks and in dips. Those at the Fermi level are averaged over about 0.1 eV, so beside a steep edge they take in its tail.", "The rest of the states lies in shells that aren't named, such as most elements' outer s, or in no orbital, as between the atoms. Most metals' empty p shells aren't projected on, so their neighbours' counts and shares take in part of that weight.", "These states are calculated without spin–orbit coupling, which would split Ta 5d and W 5d."], "structure": {"cell": {"a": 3.229, "b": 4.547, "c": 9.032}, "sites": [["Ta", "1a", 0, 0, 0], ["Ta", "1c", 0, 0, 0.5], ["Ta", "2r", 0, 0.5, 0.25], ["W", "1f", 0.5, 0.5, 0], ["W", "2s", 0.5, 0, 0.2546], ["Rh", "1h", 0.5, 0.5, 0.5]], "relaxed_in": "r²SCAN", "starting_structure": "a calculated one from the Alexandria database"}, "values": {"filled_shells": {"Ta 5d": {"electrons_per_atom": 3.9, "centre_eV": -2.61, "lower_mark_eV": -4.9, "upper_mark_eV": -0.8}, "W 5d": {"electrons_per_atom": 5.1, "centre_eV": -2.3, "lower_mark_eV": -4.5, "upper_mark_eV": -0.7}, "Rh 4d": {"electrons_per_atom": 8.2, "centre_eV": -3.62, "lower_mark_eV": -5.1, "upper_mark_eV": -1.6}}, "states_at_the_fermi_level_per_eV_per_atom": 0.55, "mean_states_per_eV_per_atom_in_ranges_from_the_fermi_level": {"−1.5 to 0 eV": 0.94, "−0.3 to 0 eV": 0.49, "0 to 0.3 eV": 0.51, "0 to 1.5 eV": 0.58}, "shares_at_the_fermi_level_percent": {"W 5d": 40, "Ta 5d": 33, "Rh 4d": 11, "the rest": 16}, "states_at_the_fermi_level_per_eV_per_atom_of_its_element": {"Ta 5d": 0.36, "W 5d": 0.59, "Rh 4d": 0.49}}, "ground_state": {"method": "r²SCAN", "program": "our DFT code", "energy_above_hull_meV_per_atom": 20, "magnetic_order": "none"}, "notes_on_the_results": {"notes": ["Within 1.5 eV of the Fermi level the density of states, per eV and atom and averaged over about 0.1 eV, is highest (1.40) at −1.15 eV. It stays above half of that from −2.88 to −0.48 eV, which reaches beyond those 1.5 eV. Within 1.5 eV of the Fermi level it is lowest (0.41) at +1.25 eV."]}, "run_times": {"this_property": ["Our DFT code, r²SCAN single point with density of states (8 atoms, 352 k-points, 2,400-point k-mesh for the density of states): 21 s on 16 vCPUs (AMD EPYC)."]}}